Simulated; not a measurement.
{"material": "amorphous Co₇₃B₂₇", "nominal_atomic_percent": {"B": 27.0, "Co": 73.0}, "how_its_cells_were_made": "The learned potential PET-OMat-S 1.0 cooled 4 melts of about 100 atoms (starting temperature 2300 to 2800 K) at 64 to 76 K/ps, with its pressure corrected to DFT's, to 45% of their starting temperature, and then to 300 K in a few ps. VASP, in r²SCAN at one k-point, with collinear spin from a ferromagnetic start, then relaxed each glass's atoms and volume at 0 K. So fast a quench leaves more disorder than a real glass has, and the composition may really crystallise or unmix.", "cell": "Number 1 of 4. One cell's values scatter about the glass's.", "atoms_in_the_cell": {"B": 27, "Co": 73}, "structure": {"method": "A learned potential's quench, relaxed in r²SCAN by VASP.", "cubic_cell_side_angstrom": 9.765, "positions_angstrom": {"B": [[9.33, 0.29, 5.04], [0.94, 5.22, 6.5], [8.49, 7.39, 3.87], [6.4, 4.16, 1.25], [2.74, 0.26, 9.09], [2.83, 3.98, 3.82], [6.18, 8.75, 5.92], [1.35, 6.94, 9.36], [4.06, 4.68, 6.33], [7.91, 3.56, 6.95], [2.02, 6.89, 3.5], [6.55, 5.56, 5.25], [7.93, 6.05, 8.42], [4.83, 8.33, 4.73], [1.25, 2.92, 4.03], [2.26, 0.19, 4.88], [1.79, 3.93, 8.22], [3.48, 1.46, 2.23], [4.75, 5.21, 0.85], [8.61, 9.07, 9.23], [5.73, 0.66, 6.74], [0.93, 8.94, 5.7], [7.21, 1.24, 2.8], [3.11, 6.27, 0.33], [3.34, 7.53, 7.05], [8.96, 1.2, 2.02], [5.74, 9.05, 0.96]], "Co": [[8.34, 9.34, 3.33], [3.81, 3.47, 7.88], [4.72, 6.56, 5.93], [2.47, 9.51, 7.07], [8.94, 1.36, 8.98], [8.45, 1.73, 6.39], [7.97, 4.05, 8.85], [1.01, 1.57, 5.66], [1.07, 5.41, 1.0], [3.05, 1.96, 4.16], [2.22, 7.71, 1.59], [1.28, 7.38, 7.08], [4.22, 7.04, 3.46], [8.54, 8.37, 5.59], [6.5, 2.29, 7.64], [5.69, 9.3, 2.98], [4.93, 8.67, 7.56], [8.72, 1.93, 4.06], [7.0, 3.33, 2.92], [0.01, 9.12, 1.44], [2.99, 4.28, 0.09], [6.74, 7.07, 7.01], [5.8, 0.67, 9.12], [4.77, 7.29, 1.12], [0.95, 8.95, 9.16], [8.91, 7.64, 7.8], [5.96, 5.61, 2.63], [4.83, 2.63, 5.93], [9.74, 6.87, 2.46], [4.32, 0.26, 5.39], [8.97, 7.08, 0.27], [1.33, 1.24, 0.76], [2.66, 5.63, 5.01], [3.17, 9.38, 3.17], [2.78, 8.02, 5.17], [4.53, 3.52, 2.11], [6.04, 4.68, 7.12], [3.6, 2.01, 0.22], [4.05, 1.24, 7.71], [6.74, 8.06, 9.28], [4.83, 6.3, 8.55], [7.55, 0.07, 1.04], [8.44, 5.44, 6.52], [5.49, 3.51, 9.44], [8.44, 4.95, 1.46], [1.71, 1.81, 8.17], [0.1, 3.32, 7.37], [3.09, 7.95, 9.0], [7.71, 2.53, 0.82], [2.73, 5.63, 7.64], [9.58, 3.87, 5.12], [2.15, 3.12, 2.05], [3.12, 5.43, 2.31], [4.81, 4.5, 4.41], [7.28, 7.5, 1.98], [6.58, 7.38, 4.44], [7.38, 9.59, 7.49], [0.85, 8.56, 3.75], [5.59, 1.52, 1.48], [5.34, 1.91, 3.76], [6.65, 5.82, 0.16], [6.86, 0.65, 5.0], [2.24, 3.56, 6.04], [0.98, 4.93, 3.35], [0.01, 0.03, 7.25], [9.59, 3.14, 2.3], [1.02, 1.04, 3.11], [0.29, 5.49, 8.44], [8.16, 5.38, 3.86], [0.45, 3.36, 0.01], [7.02, 3.5, 5.2], [0.33, 6.51, 5.0], [3.82, 9.56, 0.97]]}}, "density": {"method": "The volume that VASP's r²SCAN gave after the learned potential's quench.", "known_error": "Against 31 measured amorphous metals it was 3% high on average, and its root-mean-square error in a change was 9%.", "g_per_cm3": 8.19}}